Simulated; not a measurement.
{"formula": "BTe", "space_group": "R-3m", "property": "one free layer's structure and bands, and the energy to peel it off the crystal", "method": {"name": "r²SCAN+rVV10, with HSE06 for the gap that is marked so", "program": "dft", "known_error": "In our tests its exfoliation energies lay within the wide scatter of measurements for three crystals and 35% under the one measurement for a fourth, the gaps of 11 monolayers were on average a fifth narrower than tunnelling spectra give on a substrate (which itself narrows them), and the ionisation energies of three dichalcogenides were within 0.15 eV of the usual values on a substrate, so that with the narrow gaps their affinities came out 0.4 to 0.6 eV too large, while wide-gap BN's ionisation energy was 1.5 eV too small. Those tests were all without HSE06."}, "notes": ["The layer's other figures leave out spin–orbit coupling.", "The shortest contact between the crystal's layers is Te–Te.", "The layer was relaxed with about 14 Å of vacuum between its images, keeping its symmetry, and wasn't tested for distortions or unstable vibrations. Its cell is converged to about 0.3% by its stress, with any steps made between relaxations in fixed cells.", "The space group and the ground state are the bulk crystal's, as are the sizes of the errors in the later notes, though their warnings about the method hold for the layer too.", "The remaining notes are on the crystal's structure and ground state.", "The gap in r²SCAN+rVV10 is typically 20 to 30% too narrow, by our tests.", "With spin–orbit coupling a gap in r²SCAN+rVV10 is usually too narrow, so it needn't be nearer the real one than the gap without."], "caution": "Some of these results are doubtful; see the notes after them.", "values": {"exfoliation_energy_meV_per_Å2": 17.6, "exfoliation_energy_meV_per_atom": 49, "layer_band_gap_eV": 2.08, "layer_gap_is_direct": false, "layer_least_direct_gap_eV": 2.97, "layer_valence_top_at": "Γ", "layer_conduction_bottom_at": "a point 0.9 of the way from Γ to M", "layer_band_gap_hse06_eV": 2.48, "layer_band_gap_with_spin_orbit_eV": 1.81, "layer_ionisation_energy_eV": 5.11, "layer_electron_affinity_eV": 3.03, "layer_magnetic_order": "none", "layer_thickness_between_outermost_nuclei_Å": 3.72, "layer_strain_when_freed_percent": 0.0, "layer_spacing_in_the_crystal_Å": 7.5, "shortest_contact_between_layers_Å": 4.31}, "structure": {"free_layer": {"layer_group_in_its_standard_setting": "p-3m1", "cell": {"a": 3.572, "b": 3.572, "gamma": 120.0}, "columns": ["element", "x", "y", "height_Å"], "atoms": [["B", 0.0, 0.0, -0.839], ["B", 0.0, 0.0, 0.839], ["Te", 0.3333, 0.6667, -1.859], ["Te", 0.6667, 0.3333, 1.859]], "relaxed_in": "r²SCAN+rVV10"}, "bulk_crystal": {"cell": {"a": 3.572, "c": 22.511}, "sites": [["B", "6c", 0, 0, 0.0372], ["Te", "6c", 0, 0, 0.2507]], "relaxed_in": "r²SCAN+rVV10", "starting_structure": "a guess, made by putting other elements into a known structure and scaling its cell"}}, "ground_state": {"method": "r²SCAN+rVV10", "program": "dft", "energy_above_hull_meV_per_atom": 130, "magnetic_order": "none"}, "notes_on_the_results": {"notes": ["Where the edges lie is less sure than the gap, since other valleys may come close.", "In HSE06, by the DFT code, at the same positions and without spin–orbit coupling, the layer's gap is 2.48 eV, indirect by 1.01 eV. The crystal's gap in HSE06 is 2.10 eV.", "In the DFT code's r²SCAN+rVV10, the layer's gap is 1.81 eV with spin–orbit coupling and 2.08 eV without."]}, "run_times": {"this_property": ["r²SCAN+rVV10 single point, 8 runs (4 atoms): from 5 s (49 k-points, cell with vacuum) to 11 s (196 k-points) on 4 vCPUs (AMD EPYC), summing to 53 s.", "r²SCAN+rVV10 relaxation in a fixed cell, 2 runs (4 atoms, 49 k-points, cell with vacuum): 7 s (5 steps) and 9 s (3 steps) on 4 vCPUs (AMD EPYC).", "r²SCAN+rVV10 single point with band energies, 6 runs (4 atoms, 49 k-points, cell with vacuum): from 6 s (bands at 8 k-points) to 9 s (bands at 39 k-points) on 4 vCPUs (AMD EPYC), summing to 41 s.", "HSE06 single point with band energies, 2 runs (4 atoms): 9 s (121 k-points, bands at 5 k-points) and 17 s (98 k-points, bands at 2 k-points, cell with vacuum) on 16 vCPUs (AMD EPYC).", "r²SCAN+rVV10+SOC single point with band energies (4 atoms, 36 k-points, bands at 12 k-points, cell with vacuum): 12 s on 4 vCPUs (AMD EPYC).", "r²SCAN+rVV10+SOC single point with band energies (4 atoms, 36 k-points, with a search for the band edges over many further k-points, cell with vacuum): 8 s on 16 vCPUs (AMD EPYC).", "Together these used 17 vCPU-minutes."]}}